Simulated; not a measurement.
{"formula": "Ba2CuMn(P2O7)2", "space_group": "P1", "property": "band gap and magnetic moments under pressure", "method": {"name": "r²SCAN+U (U = 1.7 eV on Mn), from cells of slightly less and more volume with the shape and atoms relaxed, at 0 K", "program": "dft", "known_error": "In our tests of r²SCAN on nine mostly stiff crystals without moments, the gap's dE/d ln V was on average 1.0 eV from the measured one and its dE/dP 7 meV per GPa, though a soft crystal's error per GPa can be many times that, and those tests say nothing of a magnet's slopes."}, "notes": ["The remaining notes are on the crystal's structure and ground state.", "r²SCAN binds monovalent Cu in oxides too weakly against divalent Cu and the metal, by about 0.1 eV for each Cu atom in our test against measurement. So it makes Cu₂O unstable against CuO and Cu, though the real one is stable.", "r²SCAN+U can choose the wrong magnetic order, or give one to a crystal that really has none."], "caution": "Some of these results are doubtful; see the notes after them.", "values": {"gap_slope_with_pressure_meV_per_GPa": -7.1, "gap_slope_with_log_volume_eV": 0.38, "least_direct_gap_slope_with_log_volume_eV": 0.37, "log_moment_slope_with_log_volume": 0.04, "hydrostatic_bulk_modulus_GPa": 53.0}, "structure": {"cell": {"a": 5.322, "b": 7.369, "c": 7.601, "alpha": 102.76, "beta": 91.21, "gamma": 94.46}, "sites": [["Ba", "1a", 0, 0, 0], ["Ba", "1a", 0.4129, 0.5505, 0.8628], ["Cu", "1a", 0.0173, 0.1288, 0.5338], ["Mn", "1a", 0.4035, 0.3915, 0.3358], ["P", "1a", 0.4991, 0.9597, 0.3369], ["P", "1a", 0.5107, 0.0409, 0.7167], ["P", "1a", 0.9115, 0.5079, 0.1422], ["P", "1a", 0.927, 0.5928, 0.535], ["O", "1a", 0.1151, 0.4438, 0.5311], ["O", "1a", 0.1333, 0.3852, 0.1252], ["O", "1a", 0.2867, 0.1626, 0.7245], ["O", "1a", 0.2964, 0.1042, 0.3477], ["O", "1a", 0.4395, 0.7936, 0.1873], ["O", "1a", 0.4827, 0.894, 0.5247], ["O", "1a", 0.5008, 0.9324, 0.863], ["O", "1a", 0.6582, 0.5093, 0.5462], ["O", "1a", 0.6612, 0.3898, 0.1302], ["O", "1a", 0.7632, 0.0598, 0.3359], ["O", "1a", 0.7642, 0.1561, 0.721], ["O", "1a", 0.9219, 0.6285, 0.0049], ["O", "1a", 0.9416, 0.6474, 0.3389], ["O", "1a", 0.9991, 0.7686, 0.6731]], "relaxed_in": "r²SCAN+U (U = 1.7 eV on Mn)", "starting_structure": "a calculated one from the Materials Project"}, "ground_state": {"method": "r²SCAN+U", "program": "dft", "energy_above_hull_meV_per_atom": 5, "band_gap_eV": 0.68, "magnetic_order": "antiferromagnetic"}, "notes_on_the_results": {"notes": ["With 2% less and more volume (steps of 0.02 in ln V), and the shape and atoms relaxed, in the same magnetic order, the pressure changes by +1.13 and −0.99 GPa, which is a bulk modulus of 53.0 GPa. Each 1% of volume changes a by 0.09%, b by 0.71% and c by 0.23%, and the angles too.", "The r²SCAN+U gap changes by −7 meV when squeezed and by +8 meV when stretched, so dE/d ln V is 0.38 eV and dE/dP is −7.1 meV per GPa.", "The least direct gap changes by −7 meV when squeezed and by +8 meV when stretched, so its dE/d ln V is 0.37 eV and its dE/dP is −6.9 meV per GPa.", "The integral of the spin density's size, which is 0.27 μB per atom, changes by −0.08% when squeezed and by +0.07% when stretched, so d ln m/d ln V is 0.04.", "A slope of under 1 eV in the volume is within the method's error, so even its sign is unsure.", "The remaining notes are on the crystal's structure and ground state.", "The crystal has moments on Cu, which has no U, and in our tests on such compounds the gap in r²SCAN+U was typically a third of HSE06's."]}, "run_times": {"this_property": ["r²SCAN+U relaxation in a fixed cell, 11 runs (44 atoms, 80 k-points, spin-polarised): from 4.8 min (5 steps) to 8.9 min (7 steps) on 16 vCPUs (AMD EPYC), summing to 73 min.", "r²SCAN+U single point with band energies, 3 runs (44 atoms, 80 k-points, spin-polarised): from 2.4 min (bands at 48 k-points) to 2.8 min (bands at 64 k-points) on 16 vCPUs (AMD EPYC), summing to 7.7 min.", "Together these used 22 vCPU-hours."]}}